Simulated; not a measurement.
{"fragment": "CH", "formula": "CH", "covered_by": "C*, 15 in the cell, or 10.7 a nm²", "face": "Al₃Ti(110)", "about": "Part of a network of reactions for the thermal atomic layer deposition of Al3Ti on itself. The slab was cut from the crystal at rev-vdW-DF2's lattice (a = 3.833, c = 8.610 Å), and is 8.1 Å thick, with its lowest 57% of atoms held and Al outermost. In rev-vdW-DF2 it had the lowest surface energy of 23 endings of 9 low-index faces that aren't polar, each in its smallest cell, at chemical potentials midway between those of the film's equilibria with its two neighbouring solids. In rev-vdW-DF2's tests of this slab with Cl, CO and an adatom, a finer k-mesh than the energies' moved an energy of adsorption by up to 0.03 eV (1.9%), a wider cell (where the site was the same) by 0.007 eV (0.5%), and more held layers by 0.07 eV (4.5%), where the percentages are of those energies' mean size.", "method": "Plane-wave PAW DFT in our DFT code. rev-vdW-DF2 made the structures and vibrations, from starts that learned potentials proposed, and r²SCAN+rVV10, optB88-vdW and RPBE are single points on those structures. optB88-vdW is close kin to rev-vdW-DF2, so their agreement shows little. RPBE has no dispersion, so it binds large fragments too weakly, to the slab and to each other. A star marks what is adsorbed. Energies are electronic, with no zero-point energy unless they say so. PET-MAD ran with D3 dispersion. The slab is Al66Ti18, with its lowest 48 atoms held, in a cell of 1.40 nm² by 25 Å, with a dipole correction. Its k-mesh is 2×2 shifted for structures and 3×3 shifted for energies, which are extrapolated from a Gaussian smearing of 0.2 eV. Each energy had a search for lower electronic states. rev-vdW-DF2's also tested for a magnet, and the other methods have spin only where it found one. In a bond or a structure the slab's atoms are marked (s) and the layer's (l), and z is from the slab's highest atom under the layer alone. Atoms count as bonded within 1.22 times the sum of their covalent radii plus 0.1 Å, and hollows of different stacking aren't told apart. Wavenumbers are with the slab held still, so by the reduced mass the stretch of a bond to one of its atoms is too low, by up to about half where that atom is much the lighter. The layer is held still too, so the stretch of a heavy atom's bond to one of its light atoms can be several times too low. The layer's copies are spectators, and whatever the equation names is added to them. Every structure has that same count, which stay whole on the slab but are arranged anew, and its energy is taken against the layer alone, as its own search arranged it, which needn't be the lowest way. What is added can squeeze the spectators into the rest of a small cell, which can cost more than on a wide face at this coverage. Only a metal atom that is added, bare or in a complex, may bond to spectators, and not if one of its ligands is their like. Any other bond to one counts as another species, and so as another step. Whether such a layer would form, or last at a process's temperature, isn't tested here.", "the_layer_alone_in_rev-vdW-DF2": {"copies_by_their_bonds": {"C to 4 Al and 1 Ti": 6, "C to 3 Al and 1 Ti": 4, "C to 4 Al and 2 Ti": 3, "C to 5 Al and 1 Ti": 2}, "copies_under_a_slab_atom": 9, "it_rebuilds_the_face": "It moves atoms of the slab by up to about 1.7 Å."}, "known_errors": ["Against 9 binding energies of H, O and small molecules on Ru, Rh and Ir, derived from measurements, the mean absolute error was 0.33 eV (29% of the mean size) in rev-vdW-DF2, 0.49 (43%) in r²SCAN+rVV10, 0.33 (29%) in optB88-vdW and 0.29 (25%) in RPBE. In rev-vdW-DF2, all of them were too strong. RPBE's error is mostly that of NH₃ and two alkanes, which it binds too weakly or not at all. In rev-vdW-DF2, 7 differences between them of over 0.2 eV (0.61 on average) were 25% off, and 100% had the right sign. So rev-vdW-DF2 missed our pass mark (0.2 eV and 25%, with differences under 50% off and 85% right in sign). Trends between faces are barely tested. No measured case had a halogen, a precursor or a large ligand, or was on Mo or a compound.", "That check is of clean faces. Among spectators only two values were checked, water's binding among O on Ru and CO's barrier to burning among O on Rh (with 0.44 of a layer, against the measured 0.5), and the mean absolute error was 0.18 eV (20% of the mean size) in rev-vdW-DF2, 0.33 (37%) in r²SCAN+rVV10, 0.18 (21%) in optB88-vdW and 0.27 (30%) in RPBE. These are too few for a pass.", "A lower arrangement may exist. A fragment that is no step's reactant has seldom had such a start.", "Of 161 random states and tops on covered faces, a search twice as long from another seed found one lower by over 0.1 eV for 29 (18%), by 1.12 eV at most, and only a higher one for 25. It found one for 1 of the 2 that had none.", "In 14 random cases with no spin in the narrower cells, VASP's r²SCAN+rVV10 gave the saddles' heights over their two ends within 0.008 eV of this program's on average (1.0% of their mean size), and 0.04 eV at worst."], "search": "The learned potential PET-MAD relaxed 124 starts, and then 64 changes to the lowest. Some were set aside, as two spectators came within bonding distance (52 starts); it bonded to a spectator (37 starts); one of the slab's atoms left its site (4 starts). Another learned potential relaxed the lowest again. DFT relaxed 3 of the proposed structures.", "reaction": "CH4(g) → CH* + 1.5 H2(g)", "its_energy_eV": {"covered": {"rev-vdW-DF2": 0.91, "r²SCAN+rVV10": 0.95, "optB88-vdW": 0.88, "RPBE": 1.34, "range": "0.46 eV, 45% of their mean size (0.07 eV without RPBE)", "signs": "agree"}, "clean": {"rev-vdW-DF2": 1.2, "r²SCAN+rVV10": 1.32, "optB88-vdW": 1.17, "RPBE": 1.66}}, "rise_from_the_clean_face_eV": {"rev-vdW-DF2": -0.29, "r²SCAN+rVV10": -0.36, "optB88-vdW": -0.29, "RPBE": -0.32, "range": "0.07 eV, 22% of their mean size (0.07 eV without RPBE)", "signs": "agree"}, "in_rev-vdW-DF2": {"bonded": "C to 3 Al and 1 Ti", "bonded_on_the_clean_face": "C to 3 Al and 1 Ti", "bonds_to_the_slab_Å": {"C1–Al(s)": [2.06, 2.13, 2.21], "C1–Ti(s)": [2.11]}, "own_bonds_Å": {"C1–H2": 1.1}, "bader_charge_e": "not given, as its basins were doubtful", "work_function_eV": {"the_layer_alone": 4.12, "with_it": 3.98}, "wavenumbers_cm-1": "373 415 505 575 708 2975", "to_the_nearest_spectators_Å": ["C1–C(l) 3.05", "C1–C(l) 3.14", "C1–C(l) 3.30"], "structure_Å": "C1 0.00 0.00 -0.17; H2 -0.42 -0.03 0.85; Ti(s) 1.21 -0.16 -1.89; Al(s) -1.49 0.35 -1.56; Al(s) 0.45 -2.16 -0.29; Al(s) 0.71 2.00 -0.42; C(l) 2.32 1.44 -1.53; C(l) -0.35 0.06 -3.29; C(l) -0.83 -2.89 -1.51"}, "doubts": ["Some of these results are doubtful; see the notes after them."], "notes_on_the_results": {"doubts": ["CH*, with the layer, moves an atom of the slab by about 1.57 Å, so it doesn't simply lie on the face as that was cut.", "In rev-vdW-DF2 1 of 3 starts of CH* didn't stay as they were. The lowest of those moved an atom of the surface by 2.4 Å, 0.27 eV below the given state, which may be short-lived."]}, "run_times": ["a search for a fragment's layers with the learned potential PET-MAD (108 atoms): 3,898 s on 16 vCPUs (AMD EPYC).", "anneals by molecular dynamics, and relaxations with a learned potential, and not DFT (99 atoms): 114 s on one shared H100.", "relaxations with a learned potential, and not DFT, 2 runs (99 to 101 atoms): 2 s each on one shared H100.", "rev-vdW-DF2 relaxation of a slab in our DFT code, 8 runs (99 to 101 atoms): 74 to 347 s each on 16 vCPUs (AMD EPYC, Intel Xeon).", "rev-vdW-DF2 single point on a slab in our DFT code, with a search for lower electronic states, 7 runs (99 to 101 atoms): 22 to 628 s each on 16 vCPUs (AMD EPYC, Intel Xeon).", "a search for a fragment's poses with the learned potential PET-MAD (86 atoms): 122 s on 16 vCPUs (Intel Xeon).", "a search for a fragment's poses among spectators with the learned potential PET-MAD (101 atoms): 1,086 s on 16 vCPUs (AMD EPYC).", "r²SCAN+rVV10 single point on a slab in our DFT code, with a search for lower electronic states, 3 runs (99 to 101 atoms): 110 to 268 s each on 16 vCPUs (AMD EPYC, Intel Xeon).", "optB88-vdW single point on a slab in our DFT code, with a search for lower electronic states, 3 runs (99 to 101 atoms): 31 to 85 s each on 16 vCPUs (AMD EPYC, Intel Xeon).", "RPBE single point on a slab in our DFT code, with a search for lower electronic states, 3 runs (99 to 101 atoms): 88 to 115 s each on 16 vCPUs (Intel Xeon).", "rev-vdW-DF2 force constants of an adsorbate by finite differences in our DFT code (101 atoms): 416 s on 16 vCPUs (Intel Xeon)."]}